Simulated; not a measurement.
{"formula": "EuMgNi2Ge2", "space_group": "P-3m1", "property": "Mössbauer parameters", "of": {"nucleus": "151Eu"}, "method": {"name": "r²SCAN", "program": "dft", "known_error": "In our tests its isomer shifts missed 26 measured ones by 1.3 mm/s on average, of a range of 14."}, "notes": ["The parameters are for atoms at rest. Velocities are for the γ ray of 21.54 keV. The coupling is eQVzz, for the ground level's tabulated quadrupole moment Q of +903 mb (Stone, IAEA, INDC(NDS)-0833, 2021).", "The isomer shift is against EuF₃, from the density at the nucleus by a straight line that is fitted to the measured shifts of 26 sites. It spreads the shifts of Eu(II) about half as widely again as they are measured. For Eu(III) it has held only in oxides and a fluoride. Beside Cl and Br, r²SCAN left that ion partly divalent, and its shift 4 mm/s too low. We haven't compared this nucleus's calculated couplings with measured ones.", "Spin–orbit coupling is left out, which can move the gradients at and beside Eu. In our tests it moved some heavy elements' by next to nothing, and Bi's in Bi₂Se₃ by over half.", "The gradients are those of the magnetic state, whose order, uneven filling of the orbitals or slight distortion can give a site a gradient or an asymmetry that the structure's symmetry forbids.", "In a metal, Eu that is really trivalent or of intermediate valence can come out too nearly divalent, with a shift that is several mm/s too low.", "The remaining notes are on the crystal's structure and ground state.", "r²SCAN puts Eu's filled 4f levels too high, which narrows the gap of a compound of divalent Eu or closes it, and its volume can be 5% too small. It also binds trivalent Eu too weakly, by about 0.6 eV for each Eu atom beyond its usual error, in our test against measurement.", "r²SCAN can choose the wrong magnetic order in a metal."], "values": {"sites": {"Eu": {"isomer_shift_mm_per_s": -8.7, "quadrupole_coupling_mm_per_s": -4.24, "Vzz_1e21_V_per_m2": -3.37, "asymmetry": 0.04, "Vzz_axis": "along c (towards a neighbouring Mg)"}}}, "structure": {"cell": {"a": 4.148, "c": 7.008}, "sites": [["Eu", "1a", 0, 0, 0], ["Mg", "1b", 0, 0, 0.5], ["Ni", "2d", "1/3", "2/3", 0.362], ["Ge", "2d", "1/3", "2/3", 0.7122]], "relaxed_in": "r²SCAN", "starting_structure": "a guess, made by putting other elements into another crystal's structure, and relaxing or resizing it with learned potentials"}, "ground_state": {"method": "r²SCAN", "program": "dft", "energy_above_hull_meV_per_atom": 5, "magnetic_order": "antiferromagnetic"}, "notes_on_the_results": {"notes": ["No hyperfine field is given, since in our tests at Eu and Gd its contact part was 3 to 8 times the whole measured field."]}, "run_times": {"this_property": ["r²SCAN single point with electric field gradients, 2 runs (12 atoms, spin-polarised): 98 s (432 k-points) and 3.4 min (1,024 k-points) on 16 vCPUs (Intel Xeon)."]}}